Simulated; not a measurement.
{"subject": "Segregation of Si in place of Al to the coincidence interface of NiAl(110) with two sheets of graphene", "series": ["Guests in place of Al at the coincidence interface of NiAl(110) with two sheets of graphene, in which the guest changes", "Si in place of Al at the interfaces of NiAl (CsCl type), in which the other material or the faces that meet changes"], "method": "Plane-wave PAW r²SCAN+rVV10, at a cutoff of 480 eV, with no spin–orbit coupling, zero-point energy or entropy. The periodic cell has 188 sites and one guest for every 1.04 nm² of the interface, 8.6 Å from its images. Its size is fixed, and its second interface, whose atoms are held, is 13.7 Å away across the NiAl. The learned potential PET-MAD proposed forms at the interface from 73 starts. r²SCAN+rVV10 relaxed 13 of those forms, mostly the likeliest to be lowest. The perfect crystal, in a cell of 128 sites, was searched likewise. Throughout, the perfect crystal included, the guest replaces one Al atom. It may prefer another sort of site, which isn't compared here. A guest beside a vacancy wasn't tried, and a large one may lie lower there. Nor was it tried on the sites of the C or inside that, where it may lie lower. Relaxations ran to 0.015 eV/Å, looser than the program's default, on 5 k-points with a Gaussian smearing of 0.25 eV. Each energy is a single point on 29 k-points, at a smearing of 0.15 eV, with a search for lower electronic states, extrapolated to no smearing. In those the program solves a few k-points and interpolates to the rest, which isn't its default, and the search's trials take a coarser mesh. The other cells' meshes are about as dense. The other methods are such single points on r²SCAN+rVV10's lowest structures, scaled to their own volume of NiAl: rev-vdW-DF2 (390 eV, lengths × 1.0083) and RPBE+D4 (390 eV, lengths × 0.9979). Neighbours are an element's atoms up to 1.25 times as far as its nearest. A segregation energy is a form's energy less that of the guest's lowest form in the perfect crystal, so a negative one means that the interface binds it. Whether the guest would dissolve or precipitate isn't tested.", "known_errors": "In our tests on 6 cases at interfaces, twice the area moved the lowest segregation energy by 0.04 eV on average (8% of the mean size, and at most 0.11 eV), and the change in the work of separation by 0.07 eV on average (8% of the mean size, and at most 0.18 eV). Harder searches on other potentials found a form over 0.05 eV lower, in the bulk or at the interface, in none of 20 random cases, and on the faces in 4 of 20. None of those tests had a compound wire or SiO2. ", "lab_check": "Too few measurements could be compared to pass or fail our segregation energies at interfaces. Against the only one, a loosely measured enthalpy at Al's interface with Al₂O₃, r²SCAN bound the guest too weakly, by 57% of the measured size.", "clean_interface": {"method": "r²SCAN+rVV10", "surface_cells_of_wire_and_partner": [9, 20], "angle_between_their_shortest_lattice_vectors_deg": 30.0, "wire_strain_percent": 0, "partner_principal_strains_percent": [0.8, -1.2], "wire_thickness_A": 13.7, "partner_thickness_A": 7.0, "wire_atoms_in_a_full_layer": 18, "wire_atoms_added_at_the_interface": 0, "wires_outer_layers": [{"atoms": 18, "spacing_from_the_partners_first_layer_A": 3.64}], "pairs_across_the_interface": {"Al-C": {"shortest_A": 3.58}, "Ni-C": {"shortest_A": 3.73}}, "work_of_separation_J_m2": 0.39, "work_of_parting_one_layer_within_the_wire_J_m2": 4.08, "found_by": "learned potentials' searches over translations and the number of the wire's formula units, with the lowest forms relaxed in r²SCAN+rVV10. The orientation and termination were chosen, and the interface was kept sharp."}, "in_the_perfect_crystal": [{"form": "in place of Al", "r²SCAN+rVV10": {"site_without_the_guest": {"neighbours": "8 Ni at a mean 2.47 Å and 6 Al at a mean 2.86 Å", "Voronoi_volume_A3": 11.7}, "guest_to_neighbours_A": {"Ni": [2.4, 2.4, 2.4, 2.4, 2.4, 2.4, 2.4, 2.4], "Al": [2.88, 2.88, 2.88, 2.88, 2.88, 2.88]}, "guest_Voronoi_volume_A3": 10.9, "largest_move_of_the_host_A": 0.07, "guest_Bader_charge_e": 0.17}}], "at_the_interface": [{"form": "in place of Al, 1.7 Å from the plane", "such_places_per_nm2": 0.96, "r²SCAN+rVV10": {"site_without_the_guest": {"neighbours": "6 Ni at a mean 2.51 Å and 4 Al at a mean 2.88 Å", "Voronoi_volume_A3": 16.6}, "guest_to_neighbours_A": {"Ni": [2.38, 2.38, 2.38, 2.38, 2.43, 2.43], "Al": [2.86, 2.86, 2.87, 2.87]}, "guest_Voronoi_volume_A3": 15.3, "largest_move_of_the_host_A": 0.11, "guest_Bader_charge_e": 0.03, "segregation_energy_eV": -0.3}}, {"form": "in place of Al, 1.7 Å from the plane (the roomiest site)", "such_places_per_nm2": 1.92, "r²SCAN+rVV10": {"site_without_the_guest": {"neighbours": "6 Ni at a mean 2.51 Å and 4 Al at a mean 2.88 Å", "Voronoi_volume_A3": 16.6}, "guest_to_neighbours_A": {"Ni": [2.38, 2.38, 2.38, 2.38, 2.43, 2.43], "Al": [2.86, 2.86, 2.87, 2.87]}, "guest_Voronoi_volume_A3": 15.3, "largest_move_of_the_host_A": 0.09, "guest_Bader_charge_e": 0.03, "segregation_energy_eV": -0.3}}, {"form": "in place of Al, 1.7 Å from the plane", "such_places_per_nm2": 1.92, "r²SCAN+rVV10": {"site_without_the_guest": {"neighbours": "6 Ni at a mean 2.51 Å and 4 Al at a mean 2.88 Å", "Voronoi_volume_A3": 16.6}, "guest_to_neighbours_A": {"Ni": [2.38, 2.38, 2.38, 2.38, 2.43, 2.43], "Al": [2.86, 2.86, 2.87, 2.87]}, "guest_Voronoi_volume_A3": 15.3, "largest_move_of_the_host_A": 0.09, "guest_Bader_charge_e": 0.03, "segregation_energy_eV": -0.3}}, {"form": "in place of Al, 1.7 Å from the plane", "such_places_per_nm2": 0.96, "r²SCAN+rVV10": {"site_without_the_guest": {"neighbours": "6 Ni at a mean 2.50 Å and 4 Al at a mean 2.88 Å", "Voronoi_volume_A3": 16.5}, "guest_to_neighbours_A": {"Ni": [2.38, 2.38, 2.38, 2.38, 2.43, 2.43], "Al": [2.85, 2.85, 2.86, 2.87]}, "guest_Voronoi_volume_A3": 15.3, "largest_move_of_the_host_A": 0.1, "guest_Bader_charge_e": 0.03, "segregation_energy_eV": -0.3}}, {"form": "in place of Al, 1.7 Å from the plane", "such_places_per_nm2": 0.96, "r²SCAN+rVV10": {"site_without_the_guest": {"neighbours": "6 Ni at a mean 2.50 Å and 4 Al at a mean 2.88 Å", "Voronoi_volume_A3": 16.6}, "guest_to_neighbours_A": {"Ni": [2.38, 2.38, 2.38, 2.38, 2.43, 2.43], "Al": [2.85, 2.86, 2.86, 2.87]}, "guest_Voronoi_volume_A3": 15.3, "largest_move_of_the_host_A": 0.1, "guest_Bader_charge_e": 0.03, "segregation_energy_eV": -0.3}}, {"form": "in place of Al, 1.7 Å from the plane", "such_places_per_nm2": 1.92, "r²SCAN+rVV10": {"site_without_the_guest": {"neighbours": "6 Ni at a mean 2.50 Å and 4 Al at a mean 2.88 Å", "Voronoi_volume_A3": 16.5}, "guest_to_neighbours_A": {"Ni": [2.38, 2.38, 2.38, 2.38, 2.43, 2.43], "Al": [2.85, 2.86, 2.87, 2.87]}, "guest_Voronoi_volume_A3": 15.3, "largest_move_of_the_host_A": 0.1, "guest_Bader_charge_e": 0.03, "segregation_energy_eV": -0.3}}, {"form": "in place of Al, 3.8 Å from the plane (the tightest site)", "such_places_per_nm2": 1.92, "r²SCAN+rVV10": {"site_without_the_guest": {"neighbours": "8 Ni at a mean 2.45 Å and 6 Al at a mean 2.88 Å", "Voronoi_volume_A3": 11.5}, "guest_to_neighbours_A": {"Ni": [2.3, 2.3, 2.38, 2.38, 2.4, 2.4, 2.4, 2.4], "Al": [2.87, 2.88, 2.89, 2.89, 2.96, 2.96]}, "guest_Voronoi_volume_A3": 10.7, "largest_move_of_the_host_A": 0.11, "guest_Bader_charge_e": 0.31, "segregation_energy_eV": -0.21}}], "lowest_form": {"segregation_energy_eV": {"r²SCAN+rVV10": -0.3, "rev-vdW-DF2": -0.27, "RPBE+D4": -0.19}, "agreement": "The methods agree on the sign. In r²SCAN+rVV10, rev-vdW-DF2 and RPBE+D4 the interface binds the guest. They span 0.11 eV, or 37% of the largest."}, "cohesion": {"method": "The cell is parted between its two materials by 13 Å of vacuum, with a dipole correction, and relaxed. The change in the work of separation is the guest's energy on the faces less that in its lowest form at the interface (Rice and Wang's measure), so a positive one strengthens it and a negative one embrittles it. This is ideal brittle parting, with no plasticity, and it matters only as far as the guest gathers there. r²SCAN+rVV10 relaxed 2 of the potential's forms on the faces. The two materials stay joined at the cell's second interface.", "lab_check": "This sort missed its lab check, of the sign of a guest's effect on adhesion. With the guest in the lowest form that counted on either face, r²SCAN (in some cases r²SCAN+rVV10) had the right sign in 12 of 13 cases where it lowers a measured adhesion, and in 6 of 11 where it raises one (3 of 11 before we found values on oxides' faces unsound, and stopped counting them). With the guest kept on the wire's face those were 9 of 13 and 9 of 11. Most of the measurements are loose, and a bare face can be far more reactive than a real one.", "with_the_guest_on_the_face_of_the_wire": {"form": "in place of Al, in the outermost plane of the face of NiAl", "r²SCAN+rVV10": {"site_without_the_guest": {"neighbours": "6 Ni at a mean 2.51 Å and 4 Al at a mean 2.89 Å"}, "guest_to_neighbours_A": {"Ni": [2.38, 2.38, 2.38, 2.38, 2.43, 2.43], "Al": [2.86, 2.86, 2.87, 2.87]}, "largest_move_of_the_host_A": 0.16, "guest_Bader_charge_e": 0.03, "change_in_work_function_eV": 0.01, "segregation_energy_eV": -0.27}, "change_in_work_of_separation_eV_per_guest": {"r²SCAN+rVV10": 0.03, "rev-vdW-DF2": 0.02, "RPBE+D4": 0.0}, "at_this_coverage": {"r²SCAN+rVV10": {"J_m2": 0.0, "percent_of_the_clean_work": 1.2}}, "agreement": "In r²SCAN+rVV10, rev-vdW-DF2 and RPBE+D4 the value is within 0.05 eV of zero."}, "with_the_guest_on_the_face_of_the_other_material": "No form there counted, so there's no value, though that parting may be the easier one."}, "structure": {"about": "The lowest form at the interface, relaxed in r²SCAN+rVV10, in Å, from the guest outwards. The interface is normal to z.", "cell": [[8.573, 0.0, 0.0], [0.0, 12.123, 0.0], [-4.121, 0.0, 20.717]], "atoms": "Si 0.00 0.00 0.00; Ni 1.36 1.96 -0.05; Ni -1.36 -1.96 -0.05; Ni -1.36 1.96 -0.05; Ni 1.36 -1.96 -0.05; Ni 1.41 0.00 -1.98; Ni -1.41 0.00 -1.98; Al 0.00 2.03 -2.01; Al 0.00 -2.03 -2.01; Al -2.87 0.00 0.11; Al 2.87 0.00 0.11; C 0.68 0.01 3.66; C -0.74 0.01 3.66; Al -2.85 -2.02 -1.96; Al -2.85 2.02 -1.96; Al 2.85 2.02 -1.96; Al 2.85 -2.02 -1.96; Al 0.00 0.00 -4.02; Al 0.00 4.05 0.12; Al 0.00 -4.05 0.12; C 1.40 -1.20 3.66; C 1.40 1.22 3.66; C -1.46 -1.20 3.66; C -1.46 1.22 3.66; C 0.68 -2.41 3.66; C -0.74 -2.41 3.66; C 0.68 2.44 3.66; C -0.74 2.44 3.66; Ni 1.44 2.02 -4.00; Ni -1.44 2.02 -4.00; Ni 1.44 -2.02 -4.00; Ni -1.44 -2.02 -4.00; Ni -1.43 4.04 -1.99; Ni 1.43 -4.04 -1.99; Ni -1.43 -4.04 -1.99; Ni 1.43 4.04 -1.99; Ni 4.29 0.00 -2.00; Ni 4.29 2.02 -0.06; Ni 4.29 -2.02 -0.06; C 2.82 -1.20 3.67; C 2.82 1.22 3.67; C -2.89 -1.20 3.67; C -2.89 1.22 3.67; Al -2.85 0.00 -4.01; Al 2.85 0.00 -4.01; Al -2.85 4.02 0.12; Al -2.85 -4.02 0.12; Al 2.85 4.02 0.12; Al 2.85 -4.02 0.12; C 3.54 0.01 3.67; C -3.60 0.01 3.67; C 1.40 -3.63 3.67; C 1.40 3.65 3.67; C -1.46 -3.63 3.67; C -1.46 3.65 3.67; C 3.54 -2.41 3.67; C 3.54 2.43 3.67; C -3.61 -2.41 3.67; C -3.61 2.43 3.67; Al 0.00 4.04 -4.01; Al 0.00 -4.04 -4.01; C 2.82 -3.63 3.67; C 2.82 3.65 3.67; C -2.89 -3.63 3.67; C -2.89 3.65 3.67; C 0.68 -4.84 3.67; C -0.74 -4.84 3.67; C 0.68 4.86 3.67; C -0.74 4.86 3.67; Ni 4.29 -2.02 -3.98; Ni 4.29 2.02 -3.98; Ni 1.43 0.00 -6.04; Ni -1.43 0.00 -6.04; Ni 4.29 4.04 -1.99; Ni 4.29 -4.04 -1.99; Ni -1.44 6.06 -0.06; Ni 1.44 -6.06 -0.06; Al 0.00 2.02 -6.02; Al 0.00 -2.02 -6.02; Al 2.86 4.04 -4.00; Al -2.86 4.04 -4.00; Al -2.86 -4.04 -4.00; Al 2.86 -4.04 -4.00; Al 0.00 6.06 -1.97; Al 2.86 2.02 -6.02; Al -2.86 2.02 -6.02; Al -2.86 -2.02 -6.02; Al 2.86 -2.02 -6.02; Al -2.86 6.06 -1.97; Al 2.86 -6.06 -1.97; C 3.54 -4.84 3.67; C 3.54 4.86 3.67; C -0.77 0.00 7.02; C -3.60 -4.84 3.67; C -3.60 4.86 3.67; C -0.06 1.21 7.02; C -0.06 -1.21 7.02; C 1.40 -6.05 3.67; C -1.46 -6.05 3.67; C 1.37 1.21 7.02; C 1.37 -1.21 7.02; C 2.09 0.00 7.01; C -2.20 0.00 7.02; Ni -1.43 6.06 -3.99; Ni 1.43 6.06 -3.99; Ni 1.43 4.04 -6.04; Ni -1.43 4.04 -6.04; Ni -1.43 -4.04 -6.04; Ni 4.29 0.00 -6.04; Ni 1.43 -4.04 -6.04; Ni 4.29 6.06 -0.05; C -0.77 2.42 7.02; C -0.77 -2.43 7.02; C 2.82 -6.05 3.67; C -2.89 -6.05 3.68; C -2.92 1.21 7.02; C -2.92 -1.21 7.02; C 2.09 2.42 7.01; C 2.09 -2.43 7.01; C -2.20 2.42 7.02; C -2.20 -2.43 7.02; C -0.06 3.64 7.01; C -0.06 -3.64 7.01; C 1.37 3.64 7.01; C 1.37 -3.64 7.01; Al 0.00 0.00 -8.06; C -4.34 1.21 7.02; C -4.34 -1.21 7.02; Ni -1.43 2.02 -8.03; Ni 1.43 2.02 -8.03; Ni 1.43 -2.02 -8.03; Ni -1.43 -2.02 -8.03; C -2.92 3.64 7.02; C -2.92 -3.64 7.02; Ni 4.29 6.06 -3.99; Ni 4.29 4.04 -6.04; Ni 4.29 -4.04 -6.04; Al 0.00 6.06 -6.02; Al 2.86 0.00 -8.05; C -0.77 4.85 7.01; C -0.77 -4.85 7.01; C -5.06 0.00 7.02; C 2.09 4.85 7.01; C 2.09 -4.85 7.01; C -2.20 4.85 7.01; C -2.20 -4.85 7.01; C -5.06 2.42 7.01; C -5.06 -2.43 7.01; Al -2.86 6.06 -6.02; Al 2.86 6.06 -6.02; Al 0.00 4.04 -8.05; Al 0.00 -4.04 -8.05; C -4.34 3.64 7.01; C -4.34 -3.64 7.01; C -0.06 6.06 7.01; Ni 4.29 2.02 -8.03; Ni 4.29 -2.02 -8.03; C 1.37 6.06 7.01; Al 2.86 4.04 -8.06; Al 2.86 -4.04 -8.06; C -2.92 6.06 7.01; Al 5.71 0.00 -8.06; C -5.06 4.85 7.01; C -5.06 -4.85 7.01; Ni -1.43 0.00 -9.97; Ni 1.43 0.00 -9.97; Ni 1.43 6.06 -8.03; Ni -1.43 6.06 -8.03; C -4.34 6.06 7.02; Al 0.00 2.02 -10.15; Al 0.00 -2.02 -10.15; Al 5.71 4.04 -8.05; Al 5.71 -4.04 -8.05; Al 2.86 2.02 -10.15; Al 2.86 -2.02 -10.15; Ni 4.28 0.00 -9.97; Ni -1.43 4.04 -9.97; Ni 1.43 4.04 -9.97; Ni -1.43 -4.04 -9.97; Ni 1.43 -4.04 -9.97; Ni 4.29 6.06 -8.03; Ni 4.29 4.04 -9.97; Ni 4.29 -4.04 -9.97; Al 5.72 2.02 -10.15; Al 5.72 -2.02 -10.15; Al 0.00 6.06 -10.15; Al 2.86 6.06 -10.14; Al 5.72 6.06 -10.15"}, "run_times": ["r²SCAN+rVV10 stresses of the perfect crystal, for its lattice, in the DFT code (2 atoms): 11 s on 16 vCPUs (AMD EPYC).", "relaxations with the learned potential PET-MAD, which propose the guest's sites, 3 runs (128 to 188 atoms): 50 to 510 s each on 16 vCPUs (AMD EPYC).", "r²SCAN+rVV10 relaxation, 22 runs (128 to 188 atoms): 187 to 1,756 s each on 8 vCPUs (AMD EPYC, Intel Xeon).", "r²SCAN+rVV10 single point, with a search for lower electronic states, in the DFT code, 3 runs (128 to 188 atoms): 189 to 789 s each on 16 vCPUs (AMD EPYC, Intel Xeon).", "rev-vdW-DF2 stresses of the perfect crystal, for its lattice, in the DFT code (2 atoms): 11 s on 16 vCPUs (AMD EPYC).", "rev-vdW-DF2 single point, with a search for lower electronic states, in the DFT code, 2 runs (128 atoms): 89 to 98 s each on 16 vCPUs (AMD EPYC).", "RPBE+D4 stresses of the perfect crystal, for its lattice, in the DFT code (2 atoms): 8 s on 16 vCPUs (AMD EPYC).", "RPBE+D4 single point, with a search for lower electronic states, in the DFT code, 2 runs (128 atoms): 98 to 239 s each on 16 vCPUs (AMD EPYC, Intel Xeon).", "r²SCAN+rVV10 single point, with a search for lower electronic states, in the DFT code, 9 runs (188 atoms): 39 to 56 s each on one H100.", "rev-vdW-DF2 single point, with a search for lower electronic states, in the DFT code, 2 runs (188 atoms): 22 to 28 s each on one H100.", "rev-vdW-DF2 single point, with a search for lower electronic states, in the DFT code, 2 runs (188 atoms): 20 to 24 s each on one H200.", "RPBE+D4 single point, with a search for lower electronic states, in the DFT code, 2 runs (188 atoms): 20 to 25 s each on one H100.", "RPBE+D4 single point, with a search for lower electronic states, in the DFT code, 2 runs (188 atoms): 18 to 23 s each on one H200.", "r²SCAN+rVV10 single point, with a search for lower electronic states, in the DFT code (188 atoms): 57 s on one H200."]}